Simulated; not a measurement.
{"formula": "Ag2GeO3", "space_group": "Cmc2_1", "property": "lattice thermal conductivity", "of": {"temperature_K": 600}, "method": {"name": "the phonons' Boltzmann equation with three-phonon, four-phonon and isotope scattering, and wave-like tunnelling between branches, on forces from r²SCAN", "program": "The DFT code, phono3py 4.13 and FourPhonon 1.3, with our own scripts for the force constants", "known_error": "In our tests near 300 K, some in PBEsol, crystals that were too anharmonic for this method or had imaginary modes came out at 0.3 to 4 times the measured value."}, "notes": ["The crystal is taken as perfectly ordered, and any mixing of its elements on one kind of site, as in a solid solution, would usually lower the conductivity, and greatly if their masses differ widely.", "Wavevectors q are in the reciprocal axes of the conventional cell.", "The remaining notes are on the crystal's structure and ground state.", "r²SCAN puts Cu's and Ag's filled d levels too high, so such a compound's gap is typically 0.8 to 1.5 eV too narrow, and can close."], "caution": "Some of these results are doubtful; see the notes after them.", "structure": {"cell": {"a": 9.841, "b": 6.78, "c": 5.134}, "sites": [["Ag", "8b", 0.1498, 0.093, 0], ["Ge", "4a", 0, 0.3605, 0.502], ["O", "4a", 0, 0.4026, 0.1563], ["O", "8b", 0.1485, 0.2372, 0.5809]], "relaxed_in": "r²SCAN", "starting_structure": "a calculated one from the Open Quantum Materials Database"}, "values": {"conductivity_W_per_m_K": null}, "ground_state": {"method": "r²SCAN", "program": "dft", "energy_above_hull_meV_per_atom": 41, "magnetic_order": "none"}, "notes_on_the_results": {"notes": ["The conductivity isn't settled, since at 600 K the calculated widths of its phonons are on average 34.2% of their frequencies, counting none as over 100%, and we trust this perturbation theory only up to 8%. Without four-phonon scattering, whose calculated rates are unsure once they are so high, the mean width would be 17.9%. The fitted force constants give no imaginary phonon.", "The solution itself came to 0.62 W/(m K), as a mean over directions. That and the figures below may be far off, and count as no values. In our tests, crystals that were too anharmonic mostly came out at 0.4 to 0.9 times their measured conductivities, but CuI at 4 times. The force constants were fitted to the forces in 118 randomly displaced supercells, with Born charges found by perturbation theory with r²SCAN.", "By direction, the solution came to 0.57 W/(m K) along a, 0.65 along b and 0.65 along c.", "The heat capacity is 2.72 MJ/(m³ K). In displacements as large as classical thermal motion's, the cubic forces are 28% of the harmonic ones. The strongest bonds set that figure, which says little of a loosely held atom. Over all the modes, most of which carry little heat, the phonons' widths are on average 34.2% of their frequencies, and would be 17.9% without four-phonon scattering. Four-phonon collisions make 41% of the scattering of those that carry the heat.", "Half of the heat is carried by phonons below 100 cm⁻¹, and nine tenths below 487, in a spectrum that reaches 806 and whose widest gap runs from 541 to 716. Half is carried by free paths of over 0.21 nm, in modes that hold 9.5% of the heat capacity. Half is carried by phonons that are faster than 1.3 km/s, and half by those that live longer than 0.15 ps. These medians follow whichever modes still carry the heat, so more scattering can raise them.", "By frequency, in steps of 100 cm⁻¹ from zero, the shares of the heat are 50, 18, 11, 5, 8 and 3%, with 4% above 600. By branch, counted from the lowest at each wavevector, the first 6 carry 9, 14, 5, 2, 4 and 4%, and the other 30 together 62%.", "These are the 8 modes with the largest shares of the heat on this mesh of 770 wavevectors, each with its number of equivalent wavevectors, its frequency, speed and lifetime, and their joint share: branch 1 at q = (1/5, 0, 0), ×2, 9 cm⁻¹, 1.3 km/s, 11 ps, 1.9%; branch 2 at q = (1/5, 0, 0), ×2, 10 cm⁻¹, 1.4 km/s, 8.4 ps, 1.8%; branch 2 at q = (1/5, 0, 1/11), ×4, 17 cm⁻¹, 2.1 km/s, 2.0 ps, 1.5%; branch 3 at q = (0, 1/7, 0), ×2, 32 cm⁻¹, 4.4 km/s, 0.57 ps, 1.2%; branch 2 at q = (1/5, 1/7, 1/11), ×8, 22 cm⁻¹, 1.9 km/s, 1.0 ps, 1.2%; branch 2 at q = (0, 0, 1/11), ×2, 15 cm⁻¹, 2.5 km/s, 2.1 ps, 1.1%; branch 2 at q = (1/5, 1/7, 0), ×4, 20 cm⁻¹, 1.8 km/s, 1.8 ps, 1.0%; branch 1 at q = (1/5, 0, 1/11), ×4, 16 cm⁻¹, 2.2 km/s, 1.2 ps, 1.0%. The modes nearest Γ also stand for the longer waves that the mesh misses, so their shares, and those of the lowest frequencies, depend on the mesh. The four-phonon rates are sampled at random, so the lifetime and share of a mode that is scattered mostly that way can be far off.", "It would be 22% higher without four-phonon scattering, the same with one isotope of each element, and the same by relaxation times, which treat every collision as resisting the flow. Tunnelling between modes gives 81% of it, or 0.51 W/(m K), which is left out of the shares of the heat above. In grains of 100 nm, whose walls scatter every phonon, it is 0.62 W/(m K), or 100% as much. That includes 0.51 W/(m K) of tunnelling, which was calculated again with the walls' scattering added to the modes' widths. Of the heat in those grains, tunnelling aside, half is carried below 102 cm⁻¹ and nine tenths below 487, and the lowest three branches carry 27%. With tunnelling, the conductivity within such a grain is 0.57 W/(m K) along a, 0.65 along b and 0.65 along c. Tunnelling isn't calculated again for the mean values without four-phonon scattering and with one isotope of each element, but is held at 0.51 W/(m K).", "By the fitted force constants, the lowest optical mode at Γ is 34 cm⁻¹, moving the atoms mostly along a, with 96% of its kinetic energy on Ag; and the lowest mode of the waves that double the cell, at q = (1, 0, 1/2), is 19 cm⁻¹, with 80% of its kinetic energy on Ag and 15% on O. Under 40 cm⁻¹ the fit can be off by tens of cm⁻¹, and can hide a weak instability. A mode can be low because its atoms are heavy, so these shares needn't show which atom is held most loosely.", "At 600 K its phonons are strongly damped. Heat then also shifts their frequencies, which is left out, and can change the value by a third or more.", "A separate calculation of its harmonic spectrum, by frozen waves, found no imaginary mode at its own wavevectors.", "The remaining notes are on the crystal's structure and ground state.", "Another structure of this formula, one from the Materials Project in space group P2_12_12_1, lies 26 meV per atom below the crystal."]}, "run_times": {"this_property": ["Drawing of randomly displaced supercells: 2 s on 4 vCPUs (AMD EPYC).", "r²SCAN single point, 122 runs: from 13 s (36 atoms, 32 k-points) to 71 s (60 atoms, 72 k-points) on 16 vCPUs (AMD EPYC), summing to 56 min.", "r²SCAN DFPT permittivity and Born charges with their ground state (12 atoms, 240 k-points, further k-points of its own for the field's response): 2.0 min on 16 vCPUs (AMD EPYC).", "phono3py and FourPhonon, phonon Boltzmann transport with three-phonon scattering and randomly sampled four-phonon processes, after a fit of force constants to given forces (12 atoms, 770 three-phonon q-points): 3.9 min on 16 vCPUs (AMD EPYC).", "Together these used 16 vCPU-hours."]}}